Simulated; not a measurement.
{"formula": "Rh3InGa2", "space_group": "P4/mmm", "property": "plasma frequency and Fermi velocity", "method": {"name": "r²SCAN", "program": "The DFT code and BoltzTraP2 26.3.1", "known_error": "In our tests on 28 metals, its plasma frequencies missed the measured ones by 13% in the median and were mostly too high, most of all in the magnets Fe and FeSn, at 1.7 and 2.6 times the measured."}, "notes": ["BoltzTraP2 interpolated the bands from 225 irreducible k-points. The sums over the Fermi surface are at 300 K, without spin–orbit coupling. The plasma frequency is Drude's, unscreened. All electrons are taken to have one mean free path λ, which isn't calculated. Correlations that make electrons heavier are left out."], "values": {"plasma_frequency_eV": 5.18, "rms_fermi_velocity_1e5_m_per_s": 7.42, "resistivity_times_mean_free_path_1e-16_ohm_m2": 15.0, "lowest_plasma_frequency_eV": 5.0, "highest_plasma_frequency_eV": 5.53, "resistivity_times_mean_free_path_along_best_axis_1e-16_ohm_m2": 11.8, "resistivity_times_mean_free_path_along_worst_axis_1e-16_ohm_m2": 17.2}, "structure": {"cell": {"a": 2.988, "c": 9.753}, "sites": [["Rh", "1a", 0, 0, 0], ["Rh", "2g", 0, 0, 0.3068], ["In", "1d", 0.5, 0.5, 0.5], ["Ga", "2h", 0.5, 0.5, 0.1579]], "relaxed_in": "r²SCAN", "starting_structure": "a calculated one from the Alexandria database"}, "ground_state": {"method": "r²SCAN", "program": "dft", "energy_above_hull_meV_per_atom": 1, "magnetic_order": "none"}, "notes_on_the_results": {"notes": ["The plasma frequency is 5.00 eV in the ab plane and 5.53 along c, with a root mean square of 5.18. On their own k-mesh, these sums have 0.27 states per eV and atom at the Fermi level.", "The resistivity times λ is 17.2 × 10⁻¹⁶ Ω m² in the ab plane and 11.8 along c, with a harmonic mean of 15.0."]}, "run_times": {"this_property": ["r²SCAN single point with band energies, 3 runs (6 atoms, 486 k-points): from 11 s (bands at 98 k-points) to 27 s (bands at 320 k-points) on 4 vCPUs (AMD EPYC), summing to 53 s.", "BoltzTraP2, band interpolation and Boltzmann transport, 2 runs (6 atoms): 18 s (8 bands, 98 irreducible k-points) and 18 s (9 bands, 225 irreducible k-points) on 4 vCPUs (AMD EPYC).", "Together these used 5.9 vCPU-minutes."]}}